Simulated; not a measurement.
{"material": "ZrO2 with Sr on 6.25% of the cation sites and compensating vacancies on 3.12% of the O sites, as a (001) film at -2% biaxial strain", "series": ["ZrO2 with n Sr on cation sites and n anion vacancies, in a cell of 32 formula units, as a (001) film at -2% strain: the number n changes", "Fluorite oxides with 2 Sr on cation sites and 2 anion vacancies, in a cell of 32 formula units, as a (001) film at -2% strain: the host changes", "ZrO2 with 2 Sr on cation sites and 2 anion vacancies, in a cell of 32 formula units, as a (001) film: the strain changes", "ZrO2 with 2 X on cation sites and 2 anion vacancies, in a cell of 32 formula units, as a (001) film at -2% strain: the element X changes"], "method": "Plane-wave PAW DFT in our DFT code, with static nuclei, in a neutral periodic cell of 32 formula units, Zr30Sr2O62. Structures were searched with the learned potential PET-MAD, which also proposed the steps, and relaxed on r²SCAN+rVV10's forces at the k-point (¼, ¼, ¼). Values in r²SCAN, PBEsol and LDA are each relaxed again in that functional, on its own lattice, and HSE06's are single points on the r²SCAN+rVV10 structures. Energies, gaps and charges are taken on four k-points that include Γ, after a search for lower electronic states, which also tries spin in the main method, and in the others if the gap is narrow. A gap is between the last filled and the first empty level there, a defect's included. The smooth cutoff is centred at 570 eV, or 510 eV in HSE06. The film is a bulk cell with no surfaces, whose plane is held at this strain from the same composition's stress-free polar phase (positive is tensile). It can stretch and shear out of that plane. The polar phase's long axis is a, its polar and spacer layers alternate along b, and its polar axis is c. Space groups are those of the pure oxides. The starting state was tested for a plateau by relaxing its atoms further, towards 0.001 eV/Å, and then its cell if they moved, and any fall of over 0.5 meV per formula unit was kept. The reversed states and any minimum on a route weren't tested so. The cations are in one fixed quasi-random arrangement. Coordinations are Hoppe's effective ones, with their weighted bond lengths. The dopants' and vacancies' sites aren't searched again in the reversed state, so it can differ in energy. Uniform reversal is a climbing elastic band on which the rows of anions along c are held in step, as is the ions' net shift along a and b. The atoms are otherwise free. A barrier is its top over the starting state. That top wasn't tested for a second unstable direction, so a lower way may lie beside it. The polarisation is half the charge that a reversal moves along c, by Berry phases. Those phases, and the images' and the reversed state's energies, are at (¼, ¼, ¼). The steepest slope is the field along c at which the band's own path would run downhill throughout. Nothing is relaxed in a field, so it only estimates the intrinsic coercive field. Real films switch by nuclei and moving walls, at lower fields. The free path holds no atoms, and its barrier depends on the cell's size. It was searched with PET-MAD, on which its way between the saddles rests. The other methods have only the saddle that is highest in the main one.", "known_errors": ["The checks against measurements give mean differences, for r²SCAN+rVV10 unless another method is named. Our marks were set beforehand. A value's is in brackets, and changes between compositions or stresses have to be within 50% of their size, with 80% going the right way.", "The polarisation by the tetragonal route, against spontaneous ones inferred from Y-doped HfO2 films: 12% off on 3 values (mark 20%). This met our marks.", "That polarisation, against √3 times the remanent one of (111) HfO2 films with Ce, Y or Zr: 2.1 times as large on 5 values (mark 20%); the changes are 46% off; 2 of 2 go the right way. This missed our marks. A remanent value counts only the part of a film that is polar and switches.", "The steepest slope of a uniform reversal's energy against its polarisation, on the route where it's least, against the coercive fields along c of (111) HfO2 films with Ce, Y or Zr: 7.7 times as large on 5 values (mark 50%). This missed our marks. Films switch by nuclei and moving walls.", "Barriers have no measured values. Other dopants weren't checked, nor the effects of vacancies or strain.", "VASP's r²SCAN+rVV10 differs by 4% on 22 barriers (of 74 meV per formula unit on average).", "In undoped crystals, on 24 barriers (of 106 meV per formula unit on average), the differences from the RPA are 5% for r²SCAN+rVV10, 7% for r²SCAN, 5% for PBEsol, 9% for LDA and 12% for HSE06.", "The free path is searched twice, the second time harder, and the lower sound one is kept. ", "Our DFT code warns that the Berry phases' mesh is coarse, but 2×2×4 k-points changed 15 polarisations by 0.3% at most.", "Another quasi-random arrangement of the dopants changed 48 uniform barriers by 11% on average, and 37 meV per formula unit at most."], "doubts": ["Some of these results are doubtful; see the notes after them."], "starting_state": {"r²SCAN+rVV10": {"a_b_c_A": [5.188, 4.965, 5.205], "volume_per_cation_site_A3": 33.51, "by_element": {"Sr": {"coordination": 6.1, "bond_A": 2.441, "bader_charge_e": 1.59}, "Zr": {"coordination": 6.5, "bond_A": 2.125, "bader_charge_e": 2.67}, "O": {"coordination": 3.3, "bond_A": 2.127, "bader_charge_e": -1.35}}, "mean_anion_shifts_from_fluorite_A": {"tetragonal_along_a": 0.336, "polar_along_c": 0.294, "antipolar_along_c": 0.296}, "mean_stress_in_the_plane_GPa": -8.5}, "gap_eV": {"r²SCAN+rVV10": 4.02, "HSE06": 5.12}}, "uniform_reversal": {"by the tetragonal structure": {"motion": "The threefold oxygens go back through their fluorite sites, and the same layers end polar.", "no_band_to_a_reversed_state": "In r²SCAN+rVV10 the reversed state relaxed to a structure nearer to the tetragonal phase. It ended 0.34 Å rms from the pure tetragonal phase, with 3 atoms over 0.7 Å from its sites, and 20% of the way to the antipolar phase.", "r²SCAN+rVV10": {"tetragonal_minimum": "a distorted one, in which only 53% of the Hf and Zr that could have eight bonds keep them", "anions'_mean_travel_against_the_cations_A": 0.249, "effective_charge_of_an_anion_over_that_travel_e": -2.06, "images": {"charge_switched_uC_per_cm2": [0.0, 7.3, 15.5, 21.7, 30.0, 39.0, 47.5], "energy_meV_per_formula_unit": [0.0, 8.4, 20.7, 27.0, 22.2, 6.5, -3.9], "largest_force_left_eV_per_A": 0.05}}, "top": {"r²SCAN+rVV10": {"a_b_c_A": [5.188, 4.965, 5.214], "angles_deg": [90.5, 91.0, 90.0], "volume_per_cation_site_A3": 33.57, "by_element": {"Sr": {"coordination": 7.0, "bond_A": 2.47, "bader_charge_e": 1.59}, "Zr": {"coordination": 6.5, "bond_A": 2.127, "bader_charge_e": 2.68}, "O": {"coordination": 3.3, "bond_A": 2.132, "bader_charge_e": -1.35}}, "mean_anion_shifts_from_fluorite_A": {"tetragonal_along_a": 0.272, "polar_along_c": 0.172, "antipolar_along_c": 0.158}, "mean_stress_in_the_plane_GPa": -8.1}, "gap_eV": {"r²SCAN+rVV10": 4.16, "HSE06": 5.27}}}, "with the layers changing roles": {"motion": "The spacer layers turn polar as the polar ones turn into spacers. Halfway is the Pbcn structure, or the tetragonal one where the antipolar shift vanishes.", "no_band_to_a_reversed_state": "In r²SCAN+rVV10 the reversed state relaxed to a structure nearer to the tetragonal phase. It ended 0.37 Å rms from the pure tetragonal phase, with 3 atoms over 0.7 Å from its sites, and 22% of the way to the antipolar phase."}, "across the cation planes": {"motion": "The threefold oxygens go on through a plane of cations, by the Pbcm structure. That moves charge the opposite way to the other two routes.", "barrier_meV_per_formula_unit": {"r²SCAN+rVV10": 106.7, "r²SCAN": 116.7, "PBEsol": 106.6, "LDA": 104.9, "HSE06": 131.4}, "polarisation_uC_per_cm2": {"r²SCAN+rVV10": 60.3, "r²SCAN": 61.3, "PBEsol": 61.1, "LDA": 62.4}, "steepest_slope_as_a_field_there_and_back_MV_per_cm": {"r²SCAN+rVV10": [16.6, 16.9], "r²SCAN": [17.2, 17.1], "PBEsol": [17.2, 17.4], "LDA": [19.0, 18.2]}, "reversed_state's_energy_meV_per_formula_unit": {"r²SCAN+rVV10": 0.0, "r²SCAN": 0.1, "PBEsol": 0.0, "LDA": 0.0}, "r²SCAN+rVV10": {"anions'_mean_travel_against_the_cations_A": 0.67, "effective_charge_of_an_anion_over_that_travel_e": -1.94, "images": {"charge_switched_uC_per_cm2": [0.0, 6.7, 14.4, 22.7, 31.3, 40.2, 52.6, 60.8, 63.5, 68.5, 80.8, 89.8, 98.4, 106.4, 113.9, 120.7], "energy_meV_per_formula_unit": [0.0, 5.3, 24.0, 52.4, 79.6, 98.5, 106.6, 104.5, 106.2, 107.0, 98.2, 78.9, 52.1, 24.1, 5.3, 0.0], "largest_force_left_eV_per_A": 0.08}}, "top": {"r²SCAN+rVV10": {"a_b_c_A": [5.188, 4.965, 5.175], "angles_deg": [89.9, 89.8, 90.0], "volume_per_cation_site_A3": 33.33, "by_element": {"Sr": {"coordination": 6.0, "bond_A": 2.455, "bader_charge_e": 1.59}, "Zr": {"coordination": 6.2, "bond_A": 2.125, "bader_charge_e": 2.66}, "O": {"coordination": 3.1, "bond_A": 2.123, "bader_charge_e": -1.34}}, "mean_anion_shifts_from_fluorite_A": {"tetragonal_along_a": 0.382, "polar_along_c": 0.668, "antipolar_along_c": 0.662}, "mean_stress_in_the_plane_GPa": -4.0}, "gap_eV": {"r²SCAN+rVV10": 3.62, "HSE06": 4.73}}}}, "lowest_free_path_found": {"search": "PET-MAD relaxed 2 paths, towards 1 reversed state. The one that was kept, by its r²SCAN+rVV10 top, began as the route across the cation planes, taken by single rows of oxygen. It has 6 high summits in PET-MAD, of which r²SCAN+rVV10 refined 1.", "barrier_meV_per_formula_unit": {"r²SCAN+rVV10": 10.2, "r²SCAN": 11.3, "PBEsol": 11.0, "LDA": 11.9, "HSE06": 13.6}, "PET-MAD": {"deepest_well_on_the_way_under_both_polar_states_meV_per_formula_unit": 31}, "r²SCAN+rVV10": {"barrier_eV_per_cell": 0.33, "barrier_over_the_lowest_uniform_one": 0.1, "rows_of_oxygen_at_the_top": {"under a fifth of the way": 0, "on their way": 1, "over four fifths of the way": 7}}, "top": {"r²SCAN+rVV10": {"a_b_c_A": [5.188, 4.965, 5.202], "angles_deg": [89.1, 89.8, 90.0], "volume_per_cation_site_A3": 33.49, "by_element": {"Sr": {"coordination": 6.1, "bond_A": 2.456, "bader_charge_e": 1.59}, "Zr": {"coordination": 6.5, "bond_A": 2.124, "bader_charge_e": 2.67}, "O": {"coordination": 3.2, "bond_A": 2.124, "bader_charge_e": -1.34}}, "mean_anion_shifts_from_fluorite_A": {"tetragonal_along_a": 0.295, "polar_along_c": 0.908, "antipolar_along_c": 0.904}, "mean_stress_in_the_plane_GPa": -7.9}, "gap_eV": {"r²SCAN+rVV10": 4.01, "HSE06": 5.12}}}, "changes": {"from": "ZrO2 with Sr on 6.25% of the cation sites and compensating vacancies on 3.12% of the O sites, as a (001) film at 0% biaxial strain", "the barrier to uniform reversal across the cation planes, in meV per formula unit": {"r²SCAN+rVV10": -13.8, "r²SCAN": -13.0, "PBEsol": -16.3, "LDA": -17.7, "HSE06": -14.2, "methods_agree_on_the_sign": "yes"}, "the barrier on the lowest free path found, in meV per formula unit": {"r²SCAN+rVV10": -13.6, "r²SCAN": -17.9, "PBEsol": -15.0, "LDA": -12.6, "HSE06": -21.6, "methods_agree_on_the_sign": "yes"}, "the polarisation that reverses across the cation planes, in μC/cm²": {"r²SCAN+rVV10": -1.9, "r²SCAN": -2.2, "PBEsol": -1.4, "LDA": -0.3, "methods_agree_on_the_sign": "too close to tell"}}, "r²SCAN+rVV10_structure_at_the_top_across_the_cation_planes": {"cell_A": [[10.375, 0.0, 0.0], [0.0, 9.93, 0.0], [0.037, 0.024, 10.351]], "fractional_positions": {"Sr": "0.0021 0.9871 0.9718; 0.2461 0.4893 0.2275", "Zr": "0.0151 0.0100 0.4718; 0.9786 0.2452 0.2205; 0.9837 0.2421 0.7154; 0.0164 0.5165 0.9675; 0.0181 0.5073 0.4642; 0.9943 0.7327 0.2313; 0.9856 0.7369 0.7125; 0.2326 0.0207 0.2366; 0.2332 0.0088 0.7360; 0.2568 0.2308 0.9714; 0.2642 0.2374 0.4945; 0.2349 0.5123 0.7361; 0.2704 0.7471 0.9817; 0.2669 0.7386 0.4886; 0.5135 0.0159 0.9680; 0.5174 0.0113 0.4655; 0.5009 0.2347 0.2197; 0.4876 0.2402 0.7125; 0.5096 0.5126 0.9703; 0.5122 0.5140 0.4632; 0.4815 0.7454 0.2155; 0.4833 0.7438 0.7166; 0.7407 0.0116 0.2318; 0.7369 0.0202 0.7437; 0.7673 0.2436 0.9869; 0.7657 0.2436 0.4863; 0.7352 0.5162 0.2301; 0.7330 0.5123 0.7375; 0.7516 0.7403 0.9772; 0.7601 0.7315 0.4822", "O": "0.1349 0.1641 0.1133; 0.1256 0.1649 0.3555; 0.1219 0.1372 0.6029; 0.1249 0.1638 0.8436; 0.0253 0.4330 0.2628; 0.1982 0.4199 0.4586; 0.0467 0.4298 0.7540; 0.2005 0.4275 0.9553; 0.1143 0.6660 0.0898; 0.1251 0.6646 0.3601; 0.1273 0.6320 0.6011; 0.1228 0.6669 0.8495; 0.0500 0.9277 0.2623; 0.2014 0.9283 0.4717; 0.0575 0.9195 0.7408; 0.2239 0.9369 0.9534; 0.3749 0.1049 0.1050; 0.3739 0.1248 0.3483; 0.3781 0.0900 0.6016; 0.3797 0.1208 0.8475; 0.4520 0.3255 0.4873; 0.3000 0.3263 0.6918; 0.4331 0.3336 0.0204; 0.3823 0.6096 0.0944; 0.3825 0.6311 0.3578; 0.3759 0.5900 0.6033; 0.3738 0.6151 0.8508; 0.3006 0.8367 0.2069; 0.4557 0.8290 0.5120; 0.3015 0.8218 0.7109; 0.4615 0.8294 0.0032; 0.6246 0.1405 0.1009; 0.6292 0.1590 0.3521; 0.6252 0.1373 0.5993; 0.6230 0.1650 0.8527; 0.5322 0.4307 0.2534; 0.6996 0.4315 0.4574; 0.5452 0.4260 0.7616; 0.6958 0.4303 0.9707; 0.6250 0.6422 0.1014; 0.6277 0.6623 0.3466; 0.6249 0.6400 0.6046; 0.6208 0.6596 0.8526; 0.5523 0.9323 0.2518; 0.7031 0.9215 0.4535; 0.5544 0.9274 0.7582; 0.7058 0.9376 0.9686; 0.8662 0.1090 0.1079; 0.8756 0.1144 0.3528; 0.8721 0.0905 0.6010; 0.8694 0.1323 0.8463; 0.7847 0.3268 0.2168; 0.9497 0.3240 0.5103; 0.7918 0.3285 0.7036; 0.9478 0.3354 0.0143; 0.8750 0.6050 0.0990; 0.8712 0.6181 0.3518; 0.8704 0.5943 0.6036; 0.8744 0.6118 0.8552; 0.8224 0.8369 0.1737; 0.9418 0.8246 0.5130; 0.8151 0.8354 0.7691"}}, "notes_on_the_results": {"doubts": ["In PET-MAD the free path passes through a structure 31 meV per formula unit below both polar states. The barrier that is given counts from the start, and the climb out of that structure is larger."]}, "run_times": ["tighter r²SCAN+rVV10 relaxations of the phases in our DFT code, 6 runs (94 atoms): 46 to 75 s each on 8 vCPUs (AMD EPYC, AMD EPYC 9755).", "one route's r²SCAN+rVV10 relaxations and elastic bands in our DFT code, with starts and steps from PET-MAD, 3 runs (94 atoms): 763 to 3,467 s each on 8 vCPUs (AMD EPYC 9755).", "a search for paths with PET-MAD, and its r²SCAN+rVV10 saddles in our DFT code, 2 runs (94 atoms): 592 to 723 s each on 16 vCPUs (AMD EPYC 9755, Intel Xeon 6975P-C).", "r²SCAN+rVV10 single points in our DFT code, with a search for lower electronic states and Bader charges (94 atoms): 1,727 s on 8 vCPUs (AMD EPYC 9755).", "the phases, bands and saddle relaxed again in r²SCAN, in our DFT code, with steps from PET-MAD (94 atoms): 1,471 s on 8 vCPUs (AMD EPYC 9755).", "tighter r²SCAN relaxations of the phases in our DFT code (94 atoms): 309 s on 8 vCPUs (AMD EPYC 9755).", "r²SCAN single points in our DFT code, with a search for lower electronic states (94 atoms): 535 s on 8 vCPUs (AMD EPYC 9755).", "the phases, bands and saddle relaxed again in PBEsol, in our DFT code, with steps from PET-MAD (94 atoms): 1,019 s on 8 vCPUs (AMD EPYC 9755).", "tighter PBEsol relaxations of the phases in our DFT code (94 atoms): 190 s on 8 vCPUs (AMD EPYC 9755).", "PBEsol single points in our DFT code, with a search for lower electronic states (94 atoms): 127 s on 8 vCPUs (AMD EPYC 9755).", "the phases, bands and saddle relaxed again in LDA, in our DFT code, with steps from PET-MAD (94 atoms): 1,079 s on 8 vCPUs (AMD EPYC 9755).", "tighter LDA relaxations of the phases in our DFT code (94 atoms): 151 s on 8 vCPUs (AMD EPYC 9755).", "LDA single points in our DFT code, with a search for lower electronic states (94 atoms): 122 s on 8 vCPUs (AMD EPYC 9755).", "HSE06 single points in our DFT code, with a search for lower electronic states (94 atoms): 51 s on one H100.", "r²SCAN+rVV10 single points in our DFT code, with a search for lower electronic states and Berry phases (94 atoms): 1,189 s on 8 vCPUs (AMD EPYC 9755).", "r²SCAN single points in our DFT code, with a search for lower electronic states and Berry phases (94 atoms): 1,052 s on 8 vCPUs (AMD EPYC 9755).", "PBEsol single points in our DFT code, with a search for lower electronic states and Berry phases (94 atoms): 197 s on 8 vCPUs (AMD EPYC 9755).", "LDA single points in our DFT code, with a search for lower electronic states and Berry phases (94 atoms): 152 s on 8 vCPUs (AMD EPYC 9755)."]}